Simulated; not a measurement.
{"formula": "Ca3ZnON2", "space_group": "P4/mmm", "property": "elastic stiffness", "method": {"name": "r²SCAN, from the stresses under strains of about 1% with the atoms relaxed, at 0 K", "program": "dft", "known_error": "In our tests of r²SCAN on semiconductors and insulators without moments, the bulk modulus was typically 6% from the measured one (167 crystals), and the shear modulus 4%, mostly too high (57)."}, "notes": ["The constants are the independent ones, in Voigt's notation, with x along a and y in the plane of a and b.", "The first three moduli are a polycrystal's, as Hill's means of Reuss's and Voigt's bounds, and they give the sound speeds and the Debye temperature. The hydrostatic bulk modulus is a single crystal's, in the limit of zero pressure. The minimum conductivity is Cahill's estimate of what vibrations alone would carry in the same solid fully disordered, at high temperature, and isn't the crystal's.", "An elastically stable crystal can still have unstable vibrations."], "values": {"bulk_modulus_GPa": 95.7, "shear_modulus_GPa": 56.4, "young_modulus_GPa": 141, "poisson_ratio": 0.25, "elastically_stable": true, "elastic_constants_GPa": {"C11": 176, "C12": 39.3, "C13": 50.9, "C33": 238, "C44": 40.0, "C66": 64.5}, "density_g_per_cm3": 3.57, "hydrostatic_bulk_modulus_GPa": 94.5, "bulk_modulus_bounds_GPa": [94.5, 96.9], "shear_modulus_bounds_GPa": [53.9, 58.8], "universal_anisotropy_index": 0.48, "bulk_over_shear_modulus": 1.7, "young_moduli_along_x_y_z_GPa": [160, 160, 214], "linear_compressibilities_along_x_y_z_per_TPa": [4.06, 4.06, 2.47], "longitudinal_sound_speed_km_per_s": 6.92, "transverse_sound_speed_km_per_s": 3.97, "mean_sound_speed_km_per_s": 4.41, "debye_temperature_K": 530, "minimum_lattice_thermal_conductivity_W_per_m_K": 1.3}, "structure": {"cell": {"a": 3.526, "c": 8.598}, "sites": [["Ca", "1a", 0, 0, 0], ["Ca", "2h", 0.5, 0.5, 0.266], ["Zn", "1b", 0, 0, 0.5], ["O", "1c", 0.5, 0.5, 0], ["N", "2g", 0, 0, 0.2879]], "relaxed_in": "r²SCAN", "starting_structure": "a calculated one from the Alexandria database"}, "ground_state": {"method": "r²SCAN", "program": "dft", "energy_above_hull_meV_per_atom": 11, "magnetic_order": "none"}, "notes_on_the_results": {"notes": ["The remaining notes are on the crystal's structure and ground state.", "At its size, the gap in r²SCAN is typically 20 to 40% too narrow, by our tests, and can be under half the real one."]}, "run_times": {"this_property": ["r²SCAN relaxation in a fixed cell for the elastic constants, 4 runs (7 atoms, 486 k-points, 4 steps): 11 to 17 s each on 16 vCPUs (AMD EPYC), summing to 56 s.", "r²SCAN relaxation in a fixed cell for the elastic constants (7 atoms, 486 k-points, 2 steps): 17 s on 4 vCPUs (AMD EPYC).", "Together these used 16 vCPU-minutes."]}}